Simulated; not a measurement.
{"formula": "NbNiIrGa", "space_group": "I-4m2", "property": "Mössbauer parameters", "of": {"nucleus": "193Ir"}, "method": {"name": "r²SCAN", "program": "dft", "known_error": "These runs use the DFT code's usual PAW data, as the ground state did."}, "notes": ["The hyperfine field rests on the calculated magnetic order, leaves out its orbital and dipolar parts, which can be as large, and isn't given as a value. It has hardly been tested at this nucleus, and may be several times off.", "Spin–orbit coupling is left out, which can move the gradients at and beside Ir. In our tests it moved some heavy elements' by next to nothing, and Bi's in Bi₂Se₃ by over half.", "The gradients are those of the magnetic state, whose order, uneven filling of the orbitals or slight distortion can give a site a gradient or an asymmetry that the structure's symmetry forbids.", "The remaining notes are on the crystal's structure and ground state.", "r²SCAN can give a metal moments that are too large, or that the real one lacks, and can choose the wrong order."], "structure": {"cell": {"a": 4.005, "c": 7.106}, "sites": [["Nb", "2a", 0, 0, 0], ["Ni", "2c", 0, 0.5, 0.25], ["Ir", "2d", 0, 0.5, 0.75], ["Ga", "2b", 0, 0, 0.5]], "relaxed_in": "r²SCAN", "starting_structure": "a calculated one from the Alexandria database"}, "values": {"sites": {"Ir": {"isomer_shift_mm_per_s": 0.82, "quadrupole_splitting_mm_per_s": -0.66, "Vzz_1e21_V_per_m2": -4.26, "asymmetry": 0, "Vzz_axis": "along c", "contact_hyperfine_field_T": null}}}, "ground_state": {"method": "r²SCAN", "program": "dft", "energy_above_hull_meV_per_atom": 40, "magnetic_order": "ferromagnetic"}, "notes_on_the_results": {"notes": ["The parameters are for atoms at rest. Velocities are for the γ ray of 73 keV. The splitting has the sign of eQVzz, for the ground level's tabulated quadrupole moment Q of +751 mb (Stone, IAEA, INDC(NDS)-0833, 2021).", "At Ir the calculation gives a contact hyperfine field of +53.6 T, counted as positive along the crystal's net spin moment.", "By Löwdin's projections in the DFT code, Ir's d orbitals hold 7.98 electrons, and dxy + dx²−y² − (dxz + dyz)/2 − dz² is 0.00, with z along the axis of Vzz. These counts move charge from anions to cations, so they compare only between sites with like neighbours, and to about 0.03 electron. A positive imbalance makes Vzz more positive, but uneven p orbitals, which aren't counted, often outweigh it.", "The isomer shift is against Ir metal, from the density at the nucleus by a straight line that is fitted to the measured shifts of 7 sites. So few sites make the known error itself unsure, and five of them are complex ions, which we calculated in salts of our own choice."]}, "run_times": {"this_property": ["r²SCAN single point with electric field gradients (4 atoms, 18,000 k-points, spin-polarised): 2.9 min on 16 vCPUs (Intel Xeon).", "r²SCAN single point with electric field gradients on a coarser k-mesh as a check (4 atoms, 6,400 k-points, spin-polarised): 4.2 min on 4 vCPUs (Intel Xeon).", "r²SCAN single point (4 atoms, 3,888 k-points, spin-polarised): 2.1 min on 4 vCPUs (AMD EPYC).", "Together these used 71 vCPU-minutes."]}}